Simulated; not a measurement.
{"formula": "LaIrIn", "space_group": "P-62m", "property": "vacancy", "of": {"defect": "La vacancy", "charge": 0}, "method": {"name": "r²SCAN supercell, relaxed in a fixed cell", "program": "dft", "known_error": "In 25 pure metals the vacancy's energy was 0.3 eV from the measured one on average and up to 1.1 eV off; no alloy or metallic compound was checked, and of magnetic compounds only two oxides, whose O vacancies were 0.3 and 0.9 eV too high."}, "notes": ["It is in a supercell of 54 atoms that repeats every 11.3 Å.", "In the compound the chemical potential of La is at most its element's, and wherever it is lower, the vacancy costs less by as much.", "The values leave out spin–orbit coupling."], "structure": {"cell": {"a": 7.61, "c": 4.175}, "sites": [["La", "3f", 0.4141, 0, 0], ["Ir", "1a", 0, 0, 0], ["Ir", "2d", "1/3", "2/3", 0.5], ["In", "3g", 0.7554, 0, 0.5]], "relaxed_in": "r²SCAN", "starting_structure": "a calculated one from the Alexandria database"}, "values": {"formation_energy_with_its_atom_put_in_its_element_eV": 3.8, "the_same_with_no_atom_moved_eV": 4.31, "element_as": "double hcp La (space group P6_3/mmc)", "change_of_net_moment_muB": 0.0}, "ground_state": {"method": "r²SCAN", "program": "dft", "energy_above_hull_meV_per_atom": 0, "magnetic_order": "none"}, "notes_on_the_results": {"notes": ["Relaxing moves the nearest atoms: 5 Ir by 0.15 Å outwards on average; 6 In by 0.14 to 0.37 Å inwards.", "A learned potential (PET-OMat) gave DFT its first guess, and found no other low minimum by pushing the atoms around this vacancy. From the undistorted crystal, DFT reached the same energy."]}, "run_times": {"this_property": ["The learned potential PET-OMat, relaxations of a supercell with a vacancy (53 atoms, 1 defect position): 24 s on 16 vCPUs (AMD EPYC).", "r²SCAN relaxation in a fixed cell, 3 runs (3×3×3 k-mesh): from 82 s (53 atoms, 5 steps) to 97 s (53 atoms, 6 steps) on 16 vCPUs (AMD EPYC), summing to 4.6 min.", "r²SCAN single point, 6 runs (53 atoms): from 47 s (3×3×3 k-mesh) to 3.3 min (3×3×3 k-mesh, spin-polarised) on 16 vCPUs, summing to 13 min.", "r²SCAN single point, 2 runs (9 atoms): 22 s (162 k-points) and 35 s (750 k-points) on 4 vCPUs.", "Together these used 4.9 vCPU-hours.", "Its runs, timed or not, include those on the perfect crystal, but not any shared ones behind its element's energy."]}}